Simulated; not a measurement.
{"formula": "Cs4Ca3InBr12", "space_group": "Im-3m", "property": "magnetic ground state among collinear orders", "method": {"name": "r²SCAN+rVV10", "program": "dft", "known_error": "On insulators without a U in our tests, it told rightly whether a magnet has a net moment or is an antiferromagnet in 124 of 135, missed measured ordered moments by 0.4 μB on average, and gave an order to 9 of 22 that really have none. Its competing phases and elements may have used any of our builds. Put on one zero, their energies agreed within 0.13 meV per atom in nine of ten, but about one magnetic run in fifty ended in another state."}, "notes": ["The moments are spins alone, and a site's is that within a sphere whose radius is about 0.4 of its atom's shortest bond.", "A label such as Br2 counts that element's sites, in the structure's order."], "caution": "Some of these results are doubtful; see the notes after them.", "structure": {"cell": {"a": 11.331}, "sites": [["Cs", "8c", 0.25, 0.25, 0.25], ["Ca", "6b", 0, 0.5, 0.5], ["In", "2a", 0, 0, 0], ["Br", "12d", 0.25, 0, 0.5], ["Br", "12e", 0.2503, 0, 0]], "relaxed_in": "r²SCAN+rVV10", "starting_structure": "a calculated one from the Alexandria database"}, "values": {"magnetic_order": "antiferromagnetic", "kind_of_order_is_decided_in_this_method": false, "net_moment_μB_per_formula_unit": 0.0, "site_moments_μB": {"In": [0.32, -0.32], "Br2": [0.06, -0.06]}, "list_of_orders": [{"order": "the ground state's order (spins opposed in half of the In–In pairs at 9.81 Å)", "energy_meV_per_magnetic_atom": -10.2}, {"order": "spins opposed in all of the In–In pairs at 9.81 Å", "energy_meV_per_magnetic_atom": -0.3}, {"order": "parallel spins", "energy_meV_per_magnetic_atom": 0}, {"order": "no moments", "energy_meV_per_magnetic_atom": 70}]}, "ground_state": {"method": "r²SCAN+rVV10", "program": "dft", "energy_above_hull_meV_per_atom": 42}, "notes_on_the_results": {"notes": ["Its opposed spins lie so far apart that its lead over parallel ones probably comes from another filling of the orbitals, and not from their coupling, so the kind of order isn't decided.", "By their coarse meshes of k-points, the list's energies can be several meV off.", "Spins are opposed in half of the In–In pairs at 9.81 Å and in 2/3 at 11.33 Å. The spins form alternating (110) layers, 8.0 Å apart. With its spins parallel, the net moment is 0.99 μB per formula unit, which counts the spin outside the spheres too.", "This is the lowest state found from four collinear starts. The list's distances and energies, per In, are from rougher runs with fewer k-points, on the structure relaxed from parallel spins. With the full k-points, and relaxed only where that promised a gain, this state lies 10.4 meV per In below parallel spins. Relaxing this order promised next to no gain, so its structure is the one to which the parallel start relaxed. In the list, the states at −0.3 and +70 are metals.", "In r²SCAN+rVV10, a gap as narrow as this crystal's is often half the real one, or less."]}}